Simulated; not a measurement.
{"formula": "BaCu6As2", "space_group": "P4/mmm", "property": "phonon-limited electrical resistivity", "method": {"name": "An attempt at harmonic phonons and their coupling to the electrons by linear response in r²SCAN, without spin–orbit coupling", "program": "dft", "known_error": "In our tests, several metals that have been made had an imaginary phonon in PBEsol, and of the 48 that didn't, three had one in r²SCAN."}, "values": {"resistivity_300K_microohm_cm": null}, "structure": {"cell": {"a": 4.158, "c": 8.801}, "sites": [["Ba", "1a", 0, 0, 0], ["Cu", "1b", 0, 0, 0.5], ["Cu", "1d", 0.5, 0.5, 0.5], ["Cu", "4i", 0, 0.5, 0.3429], ["As", "2h", 0.5, 0.5, 0.2032]], "relaxed_in": "r²SCAN", "starting_structure": "a calculated one from the Materials Project"}, "ground_state": {"method": "r²SCAN", "program": "dft", "energy_above_hull_meV_per_atom": 14, "magnetic_order": "none"}, "notes_on_the_results": {"notes": ["No value is given. In r²SCAN it has an imaginary harmonic phonon, of 3.5i meV at Γ. The crystal may distort, or be held by its atoms' own motion, or the functional may be wrong. A mode this small can also come from too few k-points. Over the two modes of that frequency, Cu has 90% of the atoms' mean square displacement and As 10%. That displacement is 100% in the plane of a and b. Of the mean square motion between Cu and its nearest neighbours (Cu and As), nearly all is across the bonds."]}, "run_times": {"this_property": ["r²SCAN single point, 2 runs (9 atoms): 8 s (64 k-points) and 24 s (576 k-points) on 4 vCPUs (AMD EPYC).", "r²SCAN relaxation (9 atoms, 294 k-points, 5 steps): 25 s on 4 vCPUs (AMD EPYC).", "r²SCAN relaxation (9 atoms, 576 k-points, 5 steps): 13 s on 16 vCPUs (AMD EPYC).", "r²SCAN DFPT electron–phonon coupling with its ground state, Boltzmann resistivity and Eliashberg equations, stopped early after an imaginary phonon (9 atoms, 216 k-points, 8-point q-mesh): 83 s on 60 vCPUs (Intel Xeon).", "Together these used 90 vCPU-minutes."]}}